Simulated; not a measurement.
{"formula": "NaLa2PaN4", "space_group": "Fmm2", "property": "spin–orbit splittings at the band edges", "method": {"name": "r²SCAN with spin–orbit coupling", "program": "dft", "known_error": "In our tests on 11 semiconductors with no atom heavier than tellurium, r²SCAN's split-off energies were typically 5% under the measured ones (in Carrier and Wei, arXiv:cond-mat/0403409), while its gaps are usually too narrow, and its spin splittings have had only one test against measurement (Sakano et al., arXiv:1205.3005)."}, "notes": ["The bands, and so the gap, were made self-consistent with spin–orbit coupling, with no atom moved.", "Coordinates of k are in the reciprocal axes of the conventional cell.", "The remaining notes are on the crystal's structure and ground state.", "Few compounds of Pa have been made, so a missing competing phase is likelier than usual.", "The ground state's two gaps alone don't show whether spin–orbit coupling has inverted the bands.", "With spin–orbit coupling a gap in r²SCAN is usually too narrow, unless the bands are inverted, so it needn't be nearer the real one than the gap without."], "caution": "Some of these results are doubtful; see the notes after them.", "values": {"r²SCAN_gap_without_the_coupling_eV": 0.66, "r²SCAN_gap_with_the_coupling_eV": 0.44, "valence_top_at": "zone-boundary point k = (0, 1, 0)", "conduction_bottom_at": "Γ", "valence_spin_splitting_meV": 0, "valence_spin_splitting_coefficient_α_eV_Å": 0.18, "conduction_spin_splitting_meV": 0, "conduction_spin_splitting_coefficient_α_eV_Å": "under 0.05"}, "structure": {"cell": {"a": 7.166, "b": 10.622, "c": 7.155}, "sites": [["Na", "4a", 0, 0, 0], ["La", "8b", 0.25, 0.25, 0.2468], ["Pa", "4a", 0, 0, 0.485], ["N", "8c", 0, 0.2073, 0.497], ["N", "8d", 0.2347, 0, 0.2697]], "relaxed_in": "r²SCAN", "starting_structure": "a calculated one from the Alexandria database"}, "ground_state": {"method": "r²SCAN", "program": "dft", "energy_above_hull_meV_per_atom": 48, "magnetic_order": "none"}, "notes_on_the_results": {"notes": ["In so narrow a gap the coupling may have inverted the bands, which this calculation doesn't check.", "r²SCAN's gap with the coupling, 0.44 eV, is well under HSE06's with spin–orbit coupling, 1.06, which can make the spin splittings many times too large.", "Without the coupling, neither edge is a threefold level that lies clear of the other bands, so no split-off energy is given.", "Spins at the valence edge: the band's two branches lie within 1 meV of each other. Near the zone-boundary point k = (0, 1, 0) they part by 2αk, with a linear coefficient α of 0.18 eV Å along [0 1 0], 0.13 along [1 0 0], and next to nothing at right angles to both. The spins keep mostly to one axis, along [0 1 0]. Their component along it makes up 97% of their squared length, with each direction of k weighted by its splitting squared. But the spin–orbit field that splits the branches keeps less to one axis than the spins do, since they follow it more fully along some axes than along others. The field's share, which is the largest α² over the sum of α² along α's three principal axes, is 65%, and counts as the overall share. Rashba's pattern makes up 33% of the spins' squared length, with the same weights.", "Spins at the conduction edge: the band's two branches lie within 1 meV of each other. Near Γ they have no splitting that is linear in k, or one with a coefficient under 0.05 eV Å. The fit gives about 0.038, which is too small to be resolved here.", "The remaining notes are on the crystal's structure and ground state.", "At its size, the gap in r²SCAN is typically 20 to 40% too narrow, by our tests, and can be under half the real one."]}, "run_times": {"this_property": ["r²SCAN+SOC single point with band energies (8 atoms, 128 k-points, with a search for the band edges over many further k-points): 38 s on 16 vCPUs (Intel Xeon)."]}}